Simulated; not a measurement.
{"material": "amorphous Si₃N₄", "defect": "interstitial Au", "method": "These results are calculated by density functional theory, in the hybrid HSE06 unless a key names another functional. The film is modelled by 6 periodic cells, with no surface, which were chosen from 32 for a low energy, a wide gap and few dangling bonds. First learned NEP potentials quenched them from the melt at about 20 K/ps and a chosen density, with springs against gas molecules, and the learned PET-MAD-S 1.6 annealed those. r²SCAN then aged each by keeping whichever of over 100 local disturbances lowered it, and r²SCAN+rVV10 relaxed it to zero stress. Plain r²SCAN then relaxed its atoms once more. Each site is a random hollow of a cell. The film only relaxes about the defect, and isn't melted or annealed with it, so an impurity that was there during growth may be bonded otherwise. The search can move the defect by a bond or more, and to another place at each charge. Our plane-wave PAW DFT code relaxed each charge at fixed volume and spin, first in r²SCAN (500 eV) from distorted starts and from the neighbouring charges' structures, and then in HSE06 (450 eV) from the best of those, and at some sites also from the bond that two holes make in the cell with nothing added, at Γ. Spin–orbit coupling and zero-point motion are left out. Charged cells have Kumagai and Oba's correction, and vertical levels that of Gake et al., both in our own code, with the film's dielectric constants from perturbation theory in r²SCAN, at Γ in one to three of its cells. A carrier that is trapped away from the defect gets a point charge of its own, even in a neutral cell. Where such a neutral has one pair and no spin, the defect's point charge is shifted by the dipole of the ions' moves. With a distant carrier the correction is rough, and can be off by more than the error stated below.", "known_error": "In our tests, mostly on vacancies, H and main-group guests in oxides and nitrides, a site's thermodynamic level in HSE06 moved by 0.05 eV in VASP at the same structures (root mean square), by 0.2 in a cell four times as large, and by 0.2 with 60% more starts, which moved a mean of six sites by 0.1. Most hardly moved, and a few by 1 eV or more. Those starts moved HSE06's vertical levels by 0.4 eV, and formation energies in both HSE06 and r²SCAN by 0.2, apart from two sites in Si₃N₄. Where we compared them, HSE06's gaps of such cells lay from about 1.5 eV under measured ones (SiO₂ and AlN) to about 1 over (Nb₂O₅), so whether a level near an edge is in a real film's gap isn't settled.", "check_against_measurements": "We found no measured level of an identified defect in an amorphous nitride. In HSE06, eleven vertical levels in amorphous oxides were 0.9 eV from measured absorption, photoemission and detrapping energies (root mean square), which misses our bar of 0.6, though an absorption also has the attraction that these leave out. The error in a change was 1.2 eV, against 2.1 for predicting none. HSE06's thermodynamic levels in two silicate glasses failed against redox potentials in melts: under 80% of pairs were in order, and changes were worse than predicting none. A melt compensates each charge and these cells don't, and the errors follow the defect's charge, by about 1 eV for each unit.", "definitions": "A level is the Fermi level at which two relaxed charges are equal in energy, whatever barrier lies between them. A vertical level keeps the atoms of its first charge, and has no attraction between electron and hole. Each method's edges are its own highest filled and lowest empty levels of the same cell with nothing added. They can be tail states, and they and the film's own traps can lie on the miscoordinated atoms that a fast quench leaves. U is the level at which a charge gains an electron less that at which it loses one. It is given only at sites where every carrier is on or beside the defect, and the spin on the Au changes in both steps with no bond between anions made or broken, so its mean needn't be the difference of the mean levels. A carrier counts as spread if under about half of it lies in a sphere of 15 atoms' volume. So small a cell can't hold a shallow, hydrogen-like state. A state with no unpaired electron is spin-restricted. Each method has its own state of each charge, which is the lowest that it found before any correction, except that one with a spread carrier has to be 0.7 eV lower to count, and one with a carrier trapped elsewhere 0.5 eV. Charges that weren't tried can be lower, as the film itself can trap further carriers. A bond is any contact within 0.45 Å of the covalent radii's sum that no third atom bridges at over 80°. But two cations, or two anions, that have two N or O neighbours in common count as bonded only if they share a filled orbital near the gap. Formation energies have the Fermi level at the method's own valence edge, and exchange atoms with fcc Au. They leave out what the glass itself gained, where undoing the defect shows a gain. If the Au held all the change, its formal valence would be the charge. An atom's spin or share is that in its Voronoi cell. Where a state lists contacts between the film's cations, two that have an N or O neighbour in common appear only if they share a filled orbital near the gap. A real bond can be missing from that list.", "charges_tried": ["+3", "+2", "+1", "0", "−1"], "site": "1 of 6", "place_angstrom": [4.36, 5.56, 5.71], "the_host_cells_atoms_by_number_of_bonds_in_r2scan": {"N": {"2": 2, "3": 59, "4": 3}, "Si": {"4": 47, "5": 1}}, "structure_before_relaxing_made_from_the_r2scan_host": {"lattice_angstrom": [[10.575, -0.064, 0.261], [-0.064, 10.598, 0.263], [0.263, 0.264, 11.013]], "positions_angstrom": {"N1": [5.86, 10.84, 11.1], "N2": [1.04, 10.21, 10.11], "N3": [1.37, 6.85, 0.72], "N4": [6.43, 2.37, 1.78], "N5": [6.8, 9.66, 8.43], "N6": [8.39, 6.2, 10.45], "N7": [9.11, 1.7, 3.11], "N8": [3.41, 5.21, 10.64], "N9": [2.42, 2.71, 6.55], "N10": [6.67, 8.37, 11.04], "N11": [2.14, 8.82, 8.37], "N12": [4.31, 4.57, 7.54], "N13": [10.57, 7.93, 3.21], "N14": [2.46, 6.14, 8.75], "N15": [5.8, 4.85, 0.33], "N16": [7.61, 4.13, 3.67], "N17": [10.26, 10.36, 1.89], "N18": [6.0, 1.8, 7.98], "N19": [4.03, 0.7, 6.29], "N20": [7.78, 2.88, 6.27], "N21": [1.61, 2.52, 3.01], "N22": [7.38, 2.46, 10.07], "N23": [0.66, 5.0, 5.82], "N24": [8.38, 9.47, 3.97], "N25": [6.26, 0.21, 5.34], "N26": [8.85, 6.24, 7.53], "N27": [10.48, 2.3, 5.57], "N28": [8.78, 1.52, 8.12], "N29": [8.35, 6.68, 4.36], "N30": [3.2, 0.76, 8.81], "N31": [2.04, 1.33, 0.42], "N32": [7.31, 10.53, 1.84], "N33": [10.16, 8.44, 5.83], "N34": [1.06, 0.19, 6.83], "N35": [1.49, 5.61, 3.24], "N36": [4.04, 6.52, 1.69], "N37": [0.43, 5.0, 10.42], "N38": [5.37, 7.15, 4.33], "N39": [10.44, 2.09, 10.45], "N40": [3.53, 3.65, 1.97], "N41": [6.86, 6.54, 2.11], "N42": [10.54, 3.8, 8.13], "N43": [7.3, 8.27, 6.18], "N44": [0.49, 6.99, 7.58], "N45": [6.46, 5.39, 5.93], "N46": [9.54, 5.72, 2.01], "N47": [3.12, 4.54, 4.73], "N48": [3.68, 8.89, 10.78], "N49": [2.29, 3.32, 9.22], "N50": [8.63, 10.54, 10.34], "N51": [7.07, 4.43, 8.45], "N52": [9.64, 9.11, 8.41], "N53": [4.94, 8.86, 2.1], "N54": [4.69, 2.59, 10.42], "N55": [8.99, 0.14, 5.95], "N56": [4.15, 0.78, 2.23], "N57": [5.3, 2.98, 5.49], "N58": [2.66, 7.0, 5.89], "N59": [3.76, 9.32, 4.57], "N60": [6.28, 6.78, 8.38], "N61": [2.3, 9.06, 2.24], "N62": [4.75, 8.52, 6.75], "N63": [8.3, 3.71, 0.99], "N64": [0.56, 10.64, 4.13], "Si65": [5.8, 1.62, 9.67], "Si66": [0.72, 9.53, 2.73], "Si67": [7.63, 9.87, 5.49], "Si68": [2.42, 4.09, 3.21], "Si69": [3.72, 9.75, 2.94], "Si70": [4.95, 8.96, 0.35], "Si71": [2.12, 7.3, 7.59], "Si72": [2.7, 9.78, 9.67], "Si73": [0.77, 0.85, 11.01], "Si74": [4.17, 4.9, 0.93], "Si75": [7.39, 2.81, 8.03], "Si76": [10.58, 10.13, 5.98], "Si77": [6.89, 6.89, 5.23], "Si78": [8.92, 1.62, 9.87], "Si79": [9.34, 8.07, 4.35], "Si80": [0.84, 3.38, 6.35], "Si81": [9.26, 5.02, 0.46], "Si82": [5.87, 5.29, 7.54], "Si83": [10.4, 5.42, 7.49], "Si84": [5.35, 7.23, 2.63], "Si85": [7.79, 5.95, 8.82], "Si86": [7.97, 2.89, 2.5], "Si87": [0.63, 3.56, 9.45], "Si88": [6.81, 3.87, 5.22], "Si89": [6.26, 8.34, 7.6], "Si90": [1.91, 5.74, 4.95], "Si91": [9.7, 7.76, 7.34], "Si92": [5.56, 1.5, 6.33], "Si93": [8.32, 10.19, 8.65], "Si94": [6.71, 3.36, 0.37], "Si95": [8.81, 0.06, 2.5], "Si96": [3.34, 4.7, 8.97], "Si97": [7.46, 9.94, 11.36], "Si98": [8.1, 5.7, 3.0], "Si99": [3.16, 2.06, 9.98], "Si100": [0.45, 6.52, 2.19], "Si101": [6.74, 6.39, 0.4], "Si102": [1.89, 6.0, 10.43], "Si103": [9.05, 1.78, 6.37], "Si104": [2.88, 2.01, 1.82], "Si105": [3.81, 3.69, 6.05], "Si106": [0.2, 1.76, 3.68], "Si107": [4.66, 10.0, 5.84], "Si108": [2.61, 1.06, 7.12], "Si109": [0.65, 9.73, 8.48], "Si110": [2.79, 7.73, 1.17], "Si111": [4.08, 7.78, 5.33], "Si112": [5.81, 0.81, 1.54], "Au113": [4.36, 5.56, 5.71]}}, "gap_in_hse06_ev": 4.44, "gap_in_r2scan_ev": 3.48, "levels": [{"charges": "+3/+2", "above_valence_edge_in_hse06_ev": null, "below_conduction_edge_in_hse06_ev": null, "notes_on_hse06": ["Here there is no value, as our model of point charges can't reliably place the carriers of charge +3."]}, {"charges": "+2/+1", "above_valence_edge_in_hse06_ev": 0.11, "below_conduction_edge_in_hse06_ev": 4.33, "above_valence_edge_in_r2scan_ev": -0.35, "notes_on_hse06": ["Here a carrier lies mainly on the film's atoms beyond the defect's first neighbours at charge +2, in a trap that the film has anyway or that the defect made."]}, {"charges": "+1/0", "above_valence_edge_in_hse06_ev": 2.98, "below_conduction_edge_in_hse06_ev": 1.46, "above_valence_edge_in_r2scan_ev": 2.68, "notes_on_hse06": ["Here a carrier lies mainly on the film's atoms beyond the defect's first neighbours at charge 0, in a trap that the film has anyway or that the defect made."]}, {"charges": "0/−1", "above_valence_edge_in_hse06_ev": 2.76, "below_conduction_edge_in_hse06_ev": 1.68, "above_valence_edge_in_r2scan_ev": 1.6, "notes_on_hse06": ["Here a carrier lies mainly on the film's atoms beyond the defect's first neighbours at charge 0, in a trap that the film has anyway or that the defect made."]}, {"charges": "+3/+1", "above_valence_edge_in_hse06_ev": null, "below_conduction_edge_in_hse06_ev": null, "notes_on_hse06": ["Here there is no value, as our model of point charges can't reliably place the carriers of charge +3."]}, {"charges": "+1/−1", "above_valence_edge_in_hse06_ev": 2.87, "below_conduction_edge_in_hse06_ev": 1.57, "above_valence_edge_in_r2scan_ev": 2.14}], "vertical_levels": [{"from_charge": "−1", "to_charge": "0", "above_valence_edge_in_hse06_ev": 1.07, "below_conduction_edge_in_hse06_ev": 3.37}], "states_in_hse06": [{"charge": "+3", "unpaired_electrons": 0, "carriers": "some trapped elsewhere in the film", "lowest_of_the_charges_tried_at_fermi_levels": "unknown, as one charge has no reliable energy", "bonds_of_the_added_Au": "N at 2.06, N at 2.08 Å", "new_bonds_between_anions": ["N14–N44 at 1.47 Å"], "trapped_pairs": [{"what": "two holes, in a new bond", "mainly_on": [{"atom": "N14", "from_the_added_atom_angstrom": 7.0, "bonds": "N at 1.47, Si at 1.80, Si at 1.80, Si at 1.85 Å"}, {"atom": "N44", "from_the_added_atom_angstrom": 7.3, "bonds": "N at 1.47, Si at 1.69, Si at 1.69 Å"}]}], "other_minima": [{"uncorrected_energy_over_this_in_hse06_ev": 1.02, "unpaired_electrons": 2}, {"uncorrected_energy_over_this_in_hse06_ev": 1.13, "unpaired_electrons": 2}], "unpaired_electrons_tried_in_either_method": [0, 2], "starts": {"HSE06": 4, "r²SCAN": 28}, "largest_force_ev_per_angstrom": 0.028, "relaxed_positions_of_atoms_that_moved_over_0.15_angstrom": {"N8": [3.45, 5.42, 10.45], "N14": [2.11, 6.16, 8.73], "N26": [9.02, 6.31, 7.61], "N40": [3.38, 3.73, 1.8], "N43": [7.49, 8.24, 6.31], "N44": [0.88, 6.56, 8.03], "Si71": [2.21, 7.44, 7.47], "Si91": [9.16, 7.94, 7.12], "Si104": [2.78, 2.06, 1.72], "Au113": [4.72, 1.99, 3.81]}}, {"charge": "+2", "unpaired_electrons": 1, "carriers": "some trapped elsewhere in the film", "lowest_of_the_charges_tried_at_fermi_levels": "unknown, as one charge has no reliable energy", "formation_energy_in_r2scan_ev": 1.58, "correction_included_in_hse06_ev": 1.44, "bonds_of_the_added_Au": "N at 2.06, N at 2.07 Å", "atoms_with_most_spin": [{"atom": "N14", "spin": 0.45, "from_the_added_atom_angstrom": 6.9, "bonds": "Si at 1.75, Si at 1.76, Si at 1.78 Å"}, {"atom": "N8", "spin": 0.39, "from_the_added_atom_angstrom": 5.5, "bonds": "Si at 1.71, Si at 1.75, Si at 1.76 Å"}], "other_minima": [{"uncorrected_energy_over_this_in_hse06_ev": 0.11, "unpaired_electrons": 1}, {"uncorrected_energy_over_this_in_hse06_ev": 1.82, "unpaired_electrons": 1}], "unpaired_electrons_tried_in_either_method": [1], "starts": {"HSE06": 4, "r²SCAN": 28}, "largest_force_ev_per_angstrom": 0.017, "relaxed_positions_of_atoms_that_moved_over_0.15_angstrom": {"N40": [3.41, 3.72, 1.85], "Au113": [4.72, 1.96, 3.8]}}, {"charge": "+1", "unpaired_electrons": 0, "carriers": "on or beside the defect", "lowest_of_the_charges_tried_at_fermi_levels": "unknown, as one charge has no reliable energy", "formation_energy_in_r2scan_ev": 1.24, "correction_included_in_hse06_ev": 0.56, "bonds_of_the_added_Au": "N at 2.06, N at 2.08 Å", "unpaired_electrons_tried_in_either_method": [0, 2], "starts": {"HSE06": 3, "r²SCAN": 19}, "largest_force_ev_per_angstrom": 0.029, "relaxed_positions_of_atoms_that_moved_over_0.15_angstrom": {"Au113": [4.73, 1.96, 3.81]}}, {"charge": "0", "unpaired_electrons": 1, "carriers": "some trapped elsewhere in the film", "lowest_of_the_charges_tried_at_fermi_levels": "unknown, as one charge has no reliable energy", "formation_energy_in_r2scan_ev": 3.91, "correction_included_in_hse06_ev": 0.02, "bonds_of_the_added_Au": "N at 2.04, N at 2.08 Å", "atoms_with_most_spin": [{"atom": "Si112", "spin": 0.51, "from_the_added_atom_angstrom": 2.9, "bonds": "N at 1.72, N at 1.76, N at 1.97 Å"}, {"atom": "N56", "spin": 0.12, "from_the_added_atom_angstrom": 2.0, "bonds": "Si at 1.71, Si at 1.72, Au at 2.04 Å"}], "other_minima": [{"uncorrected_energy_over_this_in_hse06_ev": 0.53, "unpaired_electrons": 1, "carriers": "on or beside the defect"}], "unpaired_electrons_tried_in_either_method": [1], "starts": {"HSE06": 3, "r²SCAN": 20}, "largest_force_ev_per_angstrom": 0.035, "relaxed_positions_of_atoms_that_moved_over_0.15_angstrom": {"N21": [1.43, 2.64, 2.96], "N32": [7.55, 10.44, 1.69], "N40": [3.38, 3.69, 1.91], "N56": [3.76, 0.85, 2.33], "Si104": [2.66, 2.06, 1.78], "Si112": [6.06, 0.63, 1.69], "Au113": [4.63, 1.94, 3.82]}}, {"charge": "−1", "unpaired_electrons": 0, "carriers": "on or beside the defect", "lowest_of_the_charges_tried_at_fermi_levels": "unknown, as one charge has no reliable energy", "formation_energy_in_r2scan_ev": 5.51, "correction_included_in_hse06_ev": -0.14, "bonds_of_the_added_Au": "Si at 2.31, N at 2.44, Si at 2.58 Å", "other_minima": [{"uncorrected_energy_over_this_in_hse06_ev": 0.09, "unpaired_electrons": 0}], "unpaired_electrons_tried_in_either_method": [0], "starts": {"HSE06": 3, "r²SCAN": 18}, "largest_force_ev_per_angstrom": 0.034, "relaxed_positions_of_atoms_that_moved_over_0.15_angstrom": {"N8": [3.53, 5.27, 10.49], "N15": [5.85, 4.67, 0.23], "N16": [7.89, 4.05, 3.76], "N20": [7.65, 2.79, 6.23], "N21": [1.44, 2.57, 2.99], "N32": [7.45, 10.56, 1.67], "N36": [4.25, 7.15, 1.64], "N40": [3.24, 3.58, 1.71], "N41": [6.91, 6.34, 2.13], "N47": [2.97, 4.42, 4.72], "N53": [5.15, 9.51, 2.24], "N54": [4.63, 2.73, 10.45], "N56": [3.96, 0.96, 2.39], "N63": [8.42, 3.64, 1.07], "Si69": [3.7, 9.89, 3.02], "Si70": [4.95, 8.59, 0.81], "Si74": [4.25, 4.01, 0.36], "Si84": [5.27, 6.36, 2.83], "Si94": [6.88, 3.28, 0.45], "Si97": [7.37, 9.98, 11.23], "Si104": [2.67, 1.93, 1.85], "Si112": [5.76, 0.57, 1.58], "Au113": [5.15, 4.07, 3.14]}}]}